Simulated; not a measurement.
{"formula": "Sr6AsN2Cl3", "space_group": "C2/m", "property": "band gap", "method": {"name": "HSE06, without phonons or spin–orbit coupling, but for the values that name the coupling", "program": "dft", "known_error": "In our tests on 150 semiconductors to which it gave 1 to 4 eV, HSE06 missed the measured gap by 0.3 eV on average, and was up to about 1 eV too narrow in ionic ones."}, "notes": ["Coordinates of k are in the reciprocal axes of the conventional cell."], "values": {"band_gap_eV": 2.51, "gap_type": "direct", "valence_top_at": "zone-boundary point k = (0, 1, 0)", "conduction_bottom_at": "zone-boundary point k = (0, 1, 0)", "least_direct_gap_eV": 2.51, "band_gap_with_spin_orbit_eV": 2.5}, "structure": {"cell": {"a": 7.049, "b": 12.207, "c": 7.455, "beta": 108.6}, "sites": [["Sr", "4i", 0.3014, 0, 0.7994], ["Sr", "8j", 0.248, 0.3154, 0.8005], ["As", "2a", 0, 0, 0], ["N", "4g", 0, 0.3331, 0], ["Cl", "2d", 0, 0.5, 0.5], ["Cl", "4h", 0, 0.163, 0.5]], "relaxed_in": "r²SCAN+rVV10", "starting_structure": "a calculated one from the Alexandria database"}, "ground_state": {"method": "r²SCAN+rVV10", "program": "dft", "energy_above_hull_meV_per_atom": 49, "band_gap_eV": 1.92, "magnetic_order": "none"}, "notes_on_the_results": {"notes": ["The conduction bands are as low at the zone-boundary point k = (0.5, 0.5, −0.5), to within 0.01 eV.", "The gap with spin–orbit coupling is HSE06's, less the 0.01 eV that the coupling takes from the gap in r²SCAN on this structure."]}, "run_times": {"this_property": ["HSE06 single point with band energies (12 atoms, 36 k-points, bands at 4 k-points): 25 s on 16 vCPUs (Intel Xeon).", "r²SCAN single point, 2 runs (12 atoms): 24 s (32 k-points) and 65 s (135 k-points) on 4 vCPUs (Intel Xeon).", "r²SCAN single point with band energies (12 atoms, 32 k-points, bands at 78 k-points): 13 s on 16 vCPUs (Intel Xeon).", "r²SCAN single point with band energies (12 atoms, 32 k-points, bands at 30 k-points): 21 s on 4 vCPUs (Intel Xeon).", "r²SCAN+SOC single point with band energies (12 atoms, 32 k-points, with a search for the band edges over many further k-points): 27 s on 16 vCPUs (Intel Xeon).", "Together these used 25 vCPU-minutes.", "Of these, the runs added for a study of the band edges with spin–orbit coupling (methods run: r²SCAN, r²SCAN+SOC) used 18 vCPU-minutes.", "A calculation may also rest on runs that weren't added for it."]}}